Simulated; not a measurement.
{"formula": "Fe4O5", "space_group": "Cmcm", "property": "lattice thermal conductivity", "of": {"temperature_K": 300}, "method": {"name": "the phonons' Boltzmann equation with three-phonon, four-phonon and isotope scattering but none by spins, and wave-like tunnelling between branches, on forces from r²SCAN+U", "program": "The DFT code, phono3py 4.13 and FourPhonon 1.3, with our own scripts for the force constants", "known_error": "Our test against measurement left out runs that failed such a check."}, "notes": ["Those differ slightly, which adds to the error of any difference between the runs, and can by itself fail a check.", "An element's sites are numbered in the order in which the structure lists them.", "Wavevectors q are in the reciprocal axes of the conventional cell.", "The remaining notes are on the crystal's structure and ground state.", "In our tests on oxides, the gap in r²SCAN with a U missed measured ones by 0.5 eV on average, and was about as often too wide as too narrow.", "r²SCAN+U can choose the wrong magnetic order, or give one to a crystal that really has none."], "caution": "Some of these results are doubtful; see the notes after them.", "structure": {"cell": {"a": 2.885, "b": 9.946, "c": 12.593}, "sites": [["Fe", "4a", 0, 0, 0], ["Fe", "4c", 0, 0.4944, 0.25], ["Fe", "8f", 0, 0.2625, 0.6156], ["O", "4c", 0, 0.8458, 0.25], ["O", "8f", 0, 0.0793, 0.1484], ["O", "8f", 0, 0.3654, 0.0358]], "relaxed_in": "r²SCAN+U (U = 2.5 eV on Fe)", "starting_structure": "a measured one from the Crystallography Open Database"}, "values": {"conductivity_W_per_m_K": null}, "ground_state": {"method": "r²SCAN+U", "program": "dft", "energy_above_hull_meV_per_atom": 68, "magnetic_order": "antiferromagnetic", "kind_of_order_is_decided_in_this_method": false}, "notes_on_the_results": {"notes": ["The conductivity isn't settled, since the fitted force constants miss the cubic forces by 27.2%, where the limit is 25%. That is a failure of the fit, which in a magnet or a metal can come of the electrons changing their state as the atoms move.", "The solution itself came to 6.38 W/(m K), as a mean over directions. That and the figures below may be far off, and count as no values. The force constants were fitted to the forces in 40 randomly displaced supercells, with Born charges found by perturbation theory with PBEsol+U, on the crystal as relaxed in that, with a U of 3.5 eV on Fe.", "By direction, the solution came to 8.45 W/(m K) along a, 5.63 along b and 5.06 along c.", "The forces are those of the antiferromagnetic state that was calculated, at 0 K. Its spins or orbitals then have less symmetry than the crystal, so the fit averages the force constants over their domains, and misses the harmonic forces by 0.6%. Heat that the spins carry is left out, and so is their scattering of phonons. That scattering would lower the lattice's part, above all where the spins are disordered. In our test at 300 K, MnF₂, MnO and MnTe, and NiO and Fe₂O₃ with a U, came out at 0.7 to 1.4 times their measured conductivities, but Cr₂O₃ at 3.4 times.", "The heat capacity is 3.34 MJ/(m³ K). In displacements as large as classical thermal motion's, the cubic forces are 18% of the harmonic ones. The strongest bonds set that figure, which says little of a loosely held atom. Over all the modes, most of which carry little heat, the phonons' widths are on average 3.1% of their frequencies. Four-phonon collisions make 6% of the scattering of those that carry the heat.", "Half of the heat is carried by phonons below 90 cm⁻¹, and nine tenths below 246, in a spectrum that reaches 601. Half is carried by free paths of over 14 nm, in modes that hold 1.3% of the heat capacity. Half is carried by phonons that are faster than 3.4 km/s, and half by those that live longer than 3.8 ps. These medians follow whichever modes still carry the heat, so more scattering can raise them.", "By frequency, in steps of 50 cm⁻¹ from zero, the shares of the heat are 16, 39, 17, 12, 6, 3 and 4%, with 3% above 350. By branch, counted from the lowest at each wavevector, the first 6 carry 12, 18, 14, 8, 12 and 2%, and the other 48 together 34%.", "These are the 8 modes with the largest shares of the heat on this mesh of 390 wavevectors, each with its number of equivalent wavevectors, its frequency, speed and lifetime, and their joint share: branch 5 at q = (0, 0, 1/3), ×2, 64 cm⁻¹, 6.7 km/s, 24 ps, 5.0%; branch 3 at q = (0, 1/5, 0), ×2, 48 cm⁻¹, 7.0 km/s, 32 ps, 4.6%; branch 3 at q = (1/13, 0, 0), ×2, 71 cm⁻¹, 7.7 km/s, 17 ps, 4.3%; branch 5 at q = (0, 1/5, 1/3), ×4, 77 cm⁻¹, 6.7 km/s, 9.3 ps, 2.9%; branch 2 at q = (1/13, 1/5, 1/3), ×8, 57 cm⁻¹, 3.9 km/s, 12 ps, 2.2%; branch 2 at q = (0, 1/5, 1/3), ×4, 42 cm⁻¹, 3.7 km/s, 22 ps, 2.1%; branch 2 at q = (1/13, 0, 1/3), ×4, 51 cm⁻¹, 4.0 km/s, 18 ps, 1.9%; branch 2 at q = (1/13, 1/5, 0), ×4, 43 cm⁻¹, 3.8 km/s, 19 ps, 1.9%. The modes nearest Γ also stand for the longer waves that the mesh misses, so their shares, and those of the lowest frequencies, depend on the mesh.", "It would be 6% higher without four-phonon scattering, the same with one isotope of each element, and 1% lower by relaxation times, which treat every collision as resisting the flow. Tunnelling between modes gives 11% of it, or 0.71 W/(m K), which is left out of the shares of the heat above. Our own correction for the longest sound waves, which phono3py's mesh samples poorly, gives 12% of the conductivity. In grains of 100 nm, whose walls scatter every phonon, it is 5.04 W/(m K), or 79% as much. Of the heat in those grains, tunnelling aside, half is carried below 116 cm⁻¹ and nine tenths below 288, and the lowest three branches carry 38%. With the bulk crystal's tunnelling, the conductivity within such a grain is 7.17 W/(m K) along a, 4.22 along b and 3.72 along c. Tunnelling isn't calculated again for the mean values without four-phonon scattering, with one isotope of each element and in grains, but is held at 0.71 W/(m K).", "By the fitted force constants, the lowest optical mode at Γ is 45 cm⁻¹, moving the atoms mostly along a, with 74% of its kinetic energy on Fe (49% on Fe3 and 25% on Fe1) and 26% on O (14% on O3 and 12% on O2); and the lowest mode of the waves that double the cell, at q = (0, 0, 1/2), is 28 cm⁻¹, moving the atoms mostly along a, with 74% of its kinetic energy on Fe (40% on Fe3 and 20% on Fe1) and 26% on O (11% on O3 and 11% on O2). Under 40 cm⁻¹ the fit can be off by tens of cm⁻¹, and can hide a weak instability.", "A separate calculation of its harmonic spectrum, by frozen waves, found no imaginary mode at its own wavevectors.", "The remaining notes are on the crystal's structure and ground state.", "An atom of Fe has a shortest bond of 2.03 Å, against 2.20 in the starting structure.", "The lowest calculated mixture of competing phases rests on the fitted energy of Fe, with which that metal's compounds are usually off by 0.1 eV for each of its atoms, and seldom by over 0.3. Alloys and other metal-rich compounds of Fe are left out in r²SCAN+U, and one of them might lower the mixture.", "The magnetic order is undecided, since the lowest states are too close to rank with confidence.", "In its magnetic order, a distortion shifts atoms by up to 0.03 Å, which is averaged out in the structure that is given."]}, "run_times": {"this_property": ["Drawing of randomly displaced supercells: 2 s on 4 vCPUs (AMD EPYC).", "r²SCAN+U single point, 43 runs (spin-polarised): from 2.1 min (144 atoms, 4 k-points) to 15 min (180 atoms, 8 k-points) on 16 vCPUs (AMD EPYC), summing to 4.4 h.", "r²SCAN+U single point (144 atoms, 6 k-points, spin-polarised): 51 min on 16 vCPUs (AMD EPYC).", "PBEsol+U single point, 2 runs (36 atoms, 30 k-points, spin-polarised): 30 to 36 s each on 4 vCPUs (AMD EPYC).", "PBEsol+U single point, 2 runs (36 atoms, spin-polarised): 35 s (128 k-points) and 38 s (126 k-points) on 16 vCPUs (AMD EPYC).", "PBEsol+U search for the lowest filling of the orbitals (36 atoms, 10 k-points, spin-polarised, light settings): 46 s on 16 vCPUs (AMD EPYC).", "PBEsol+U relaxation (36 atoms, 60 k-points, spin-polarised, 9 steps): 42 s on 16 vCPUs (AMD EPYC).", "PBEsol+U single point with band energies, 2 runs (36 atoms, 126 k-points, spin-polarised): 34 s (bands at 27 k-points) and 67 s (bands at 135 k-points) on 16 vCPUs (AMD EPYC).", "PBEsol+U DFPT permittivity and Born charges with their ground state (36 atoms, 72 k-points, 144-point k-mesh for the field's response in a reduced basis, spin-polarised): 21 min on 32 vCPUs (AMD EPYC).", "phono3py and FourPhonon, phonon Boltzmann transport with three-phonon scattering and randomly sampled four-phonon processes, after a fit of force constants to given forces (18 atoms, 390 three-phonon q-points): 4.1 min on 16 vCPUs (AMD EPYC).", "Together these used 97 vCPU-hours."]}}